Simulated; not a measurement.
{"formula": "Au3Zn", "space_group": "Cmce", "property": "Mössbauer parameters", "of": {"nucleus": "197Au"}, "method": {"name": "r²SCAN", "program": "dft", "known_error": "Those of linear gold(I) were 11 to 38% too small, and those of square-planar gold(III) up to 1.9 mm/s off, most of all where the measured one is near zero."}, "notes": ["Spin–orbit coupling is left out, which can move the gradients at and beside Au. In our tests it moved some heavy elements' by next to nothing, and Bi's in Bi₂Se₃ by over half."], "caution": "Some of these results are doubtful; see the notes after them.", "values": {"sites": {"Au1": {"isomer_shift_mm_per_s": null, "quadrupole_splitting_mm_per_s": -0.98, "Vzz_1e21_V_per_m2": -9.22, "asymmetry": 0.09, "Vzz_axis": "along a"}, "Au2": {"isomer_shift_mm_per_s": null, "quadrupole_splitting_mm_per_s": 0.45, "Vzz_1e21_V_per_m2": 4.23, "asymmetry": 0.15, "Vzz_axis": "at 44° to its shortest bond (to Zn)"}, "Au3": {"isomer_shift_mm_per_s": null, "quadrupole_splitting_mm_per_s": 0.86, "Vzz_1e21_V_per_m2": 7.49, "asymmetry": 0.72, "Vzz_axis": "along a"}}}, "structure": {"cell": {"a": 16.634, "b": 5.657, "c": 5.652}, "sites": [["Au", "8d", 0.1189, 0, 0], ["Au", "8e", 0.25, 0.2514, 0.25], ["Au", "8f", 0, 0.1794, 0.3204], ["Zn", "8d", 0.3632, 0, 0]], "relaxed_in": "r²SCAN", "starting_structure": "a measured one from the Crystallography Open Database"}, "ground_state": {"method": "r²SCAN", "program": "dft", "energy_above_hull_meV_per_atom": 0, "magnetic_order": "none"}, "notes_on_the_results": {"notes": ["The parameters are for atoms at rest. Velocities are for the γ ray of 77.3 keV. The splitting has the sign of eQVzz, for the ground level's tabulated quadrupole moment Q of +547 mb (Stone, IAEA, INDC(NDS)-0833, 2021). A site's number counts its element's sites in the structure's order.", "At Au1 the isomer shift comes out as +0.25 mm/s.", "At Au2 the isomer shift comes out as +0.42 mm/s.", "At Au2, a coarser mesh of k-points changes the quadrupole splitting by 0.06 mm/s.", "At Au3 the isomer shift comes out as +0.02 mm/s.", "At Au3, a coarser mesh of k-points changes the quadrupole splitting by 0.04 mm/s.", "By Löwdin's projections in the DFT code, Au1's d orbitals hold 9.78 electrons, and dxy + dx²−y² − (dxz + dyz)/2 − dz² is +0.01, with z along the axis of Vzz; Au2's d orbitals hold 9.77 electrons, and dxy + dx²−y² − (dxz + dyz)/2 − dz² is −0.01, with z along the axis of Vzz; Au3's d orbitals hold 9.76 electrons, and dxy + dx²−y² − (dxz + dyz)/2 − dz² is +0.01, with z along the axis of Vzz. These counts move charge from anions to cations, so they compare only between sites with like neighbours, and to about 0.03 electron. A positive imbalance makes Vzz more positive, but uneven p orbitals, which aren't counted, often outweigh it.", "The isomer shift is against a source in Pt, from the density at the nucleus by a straight line that is fitted to the measured shifts of 12 sites. It misses those by nearly a fifth of their range, so the shift isn't given as a value."]}, "run_times": {"this_property": ["r²SCAN single point with electric field gradients (16 atoms, 756 k-points): 2.7 min on 4 vCPUs (Intel Xeon).", "r²SCAN single point with electric field gradients on a coarser k-mesh as a check (16 atoms, 324 k-points): 80 s on 4 vCPUs (Intel Xeon).", "r²SCAN single point (16 atoms, 324 k-points): 21 s on 16 vCPUs (AMD EPYC).", "Together these used 22 vCPU-minutes."]}}